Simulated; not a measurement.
{"formula": "Rb2PtCl6", "space_group": "Fm-3m", "property": "Seebeck coefficient against doping and temperature", "of": {"carriers": "electrons"}, "method": {"name": "Boltzmann equation at a constant relaxation time, on r²SCAN's bands with spin–orbit coupling and without rVV10", "program": "The DFT code and BoltzTraP2 26.3.1", "known_error": "In our only tests with gaps over 1 eV in r²SCAN, on three oxides and TiCoSb, whose gaps reach 2.2 eV, it fell short of all 14 measured coefficients, typically by a third."}, "notes": ["BoltzTraP2 interpolated the bands from 32 k-points that symmetry leaves distinct, and misses further points near the edges by about 1 meV.", "Each mass is that of one parabolic band with as many electrons and the same conductivity or Seebeck coefficient.", "While one sign of carrier conducts, the coefficient depends on how the relaxation time changes with energy, and not on its length. The second set of values has scattering in proportion to the density of states, which in doped crystals missed measurements by more, nearly always falling short, and sometimes had the wrong sign.", "The highest power factor is sought among the dopings of 10¹⁷ to 10²¹ per cm³ that give the coefficient the carriers' own sign, and leave the Fermi level within 0.5 eV of the gap.", "Doping only moves the Fermi level in the static crystal's bands, which is crude at 10²¹ per cm³. Phonon drag and polarons are left out, and whether the crystal can be so doped or so heated isn't calculated.", "The remaining notes are on the crystal's structure and ground state.", "In our tests on compounds of Rh, Ir, Pd, Pt or Au with oxygen or a halogen, the gap in r²SCAN+rVV10 was typically 30 to 50% narrower than HSE06's, which may itself be too wide.", "With spin–orbit coupling a gap in r²SCAN+rVV10 is usually too narrow, so it needn't be nearer the real one than the gap without."], "values": {"net_doping_per_cm3": [1e+18, 1e+19, 1e+20, 1e+21], "seebeck_coefficient_microvolt_per_K": {"300 K": [-547, -350, -166, -46], "600 K": [-638, -440, -247, -85], "900 K": [-688, -490, -294, -114]}, "seebeck_coefficient_with_scattering_by_density_of_states_microvolt_per_K": {"300 K": [-492, -297, -120, -9], "600 K": [-580, -382, -191, -39], "900 K": [-631, -433, -238, -69]}, "conductivity_over_relaxation_time_1e18_per_ohm_m_s": {"300 K": [0.037, 0.37, 3.6, 28], "600 K": [0.033, 0.33, 3.2, 25], "900 K": [0.028, 0.28, 2.8, 23]}, "fermi_level_above_the_conduction_band_bottom_eV": {"300 K": [-0.1, -0.04, 0.04, 0.21], "600 K": [-0.26, -0.14, -0.01, 0.19], "900 K": [-0.44, -0.26, -0.08, 0.16]}, "conductivity_mass_in_electron_masses": {"300 K": [0.77, 0.77, 0.79, 1.0], "600 K": [0.86, 0.87, 0.89, 1.1], "900 K": [1.0, 1.0, 1.0, 1.2]}, "seebeck_mass_in_electron_masses": {"300 K": [1.5, 1.5, 1.5, 1.5], "600 K": [1.5, 1.5, 1.5, 1.5], "900 K": [1.5, 1.5, 1.5, 1.4]}, "highest_power_factor_over_relaxation_time_1e10_W_per_m_K2_s": {"300 K": 10, "600 K": 24, "900 K": 34}, "doping_at_that_power_factor_per_cm3": {"300 K": 1e+20, "600 K": 3e+20, "900 K": 5e+20}, "seebeck_coefficient_at_that_power_factor_microvolt_per_K": {"300 K": -139, "600 K": -156, "900 K": -170}, "gap_of_these_bands_eV": 1.91}, "structure": {"cell": {"a": 9.824}, "sites": [["Rb", "8c", 0.25, 0.25, 0.25], ["Pt", "4a", 0, 0, 0], ["Cl", "24e", 0.2374, 0, 0]], "relaxed_in": "r²SCAN+rVV10", "starting_structure": "a measured one from the Crystallography Open Database"}, "ground_state": {"method": "r²SCAN+rVV10", "program": "dft", "energy_above_hull_meV_per_atom": 0, "magnetic_order": "none"}, "notes_on_the_results": {"notes": ["The bands have a gap of 1.91 eV, against a gap of 2.05 eV without spin–orbit coupling.", "Within 0.3 eV of their bottom, the conduction bands have minima at X (3 valleys). Valleys with a barrier of under 15 meV between them count as one."]}, "run_times": {"this_property": ["r²SCAN single point, 2 runs (9 atoms): 5 s (4×4×4 k-mesh) and 9 s (6×6×6 k-mesh) on 4 vCPUs (AMD EPYC).", "r²SCAN single point with band energies, 2 runs (9 atoms, 4×4×4 k-mesh): 6 s (bands at 3 k-points) and 9 s (bands at 20 k-points) on 4 vCPUs (AMD EPYC).", "r²SCAN+SOC single point with band energies, 2 runs (9 atoms, 4×4×4 k-mesh): 9 s (bands at 16 k-points) and 11 s (bands at 40 k-points) on 16 vCPUs (AMD EPYC).", "BoltzTraP2, band interpolation and Boltzmann transport (9 atoms, 11 bands, 32 irreducible k-points): 4 s on 4 vCPUs (AMD EPYC).", "BoltzTraP2, band interpolation and search for valleys (9 atoms, 11 bands, 32 irreducible k-points): 2 s on 4 vCPUs (AMD EPYC).", "Together these used 7.7 vCPU-minutes."]}}